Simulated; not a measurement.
{"formula": "SrPd4Ga2", "space_group": "P4_2/mnm", "property": "plasma frequency and Fermi velocity", "method": {"name": "r²SCAN", "program": "The DFT code and BoltzTraP2 26.3.1", "known_error": "In our tests on 28 metals, its plasma frequencies missed the measured ones by 13% in the median and were mostly too high, most of all in the magnets Fe and FeSn, at 1.7 and 2.6 times the measured."}, "notes": ["BoltzTraP2 interpolated the bands from 567 irreducible k-points. The sums over the Fermi surface are at 300 K, without spin–orbit coupling. The plasma frequency is Drude's, unscreened. All electrons are taken to have one mean free path λ, which isn't calculated. Correlations that make electrons heavier are left out."], "structure": {"cell": {"a": 7.915, "c": 3.971}, "sites": [["Sr", "2a", 0, 0, 0], ["Pd", "8i", 0.1637, 0.5814, 0], ["Ga", "4f", 0.2739, 0.2739, 0]], "relaxed_in": "r²SCAN", "starting_structure": "a calculated one from the Alexandria database"}, "values": {"plasma_frequency_eV": 4.46, "rms_fermi_velocity_1e5_m_per_s": 5.66, "resistivity_times_mean_free_path_1e-16_ohm_m2": 15.2, "lowest_plasma_frequency_eV": 4.02, "highest_plasma_frequency_eV": 5.24, "resistivity_times_mean_free_path_along_best_axis_1e-16_ohm_m2": 11.4, "resistivity_times_mean_free_path_along_worst_axis_1e-16_ohm_m2": 18.2}, "ground_state": {"method": "r²SCAN", "program": "dft", "energy_above_hull_meV_per_atom": 53, "magnetic_order": "none"}, "notes_on_the_results": {"notes": ["The plasma frequency is 4.02 eV in the ab plane and 5.24 along c, with a root mean square of 4.46. On their own k-mesh, these sums have 0.42 states per eV and atom at the Fermi level.", "The resistivity times λ is 18.2 × 10⁻¹⁶ Ω m² in the ab plane and 11.4 along c, with a harmonic mean of 15.2."]}, "run_times": {"this_property": ["r²SCAN single point with band energies (14 atoms, 180 k-points, bands at 42 k-points): 50 s on 4 vCPUs (Intel Xeon).", "r²SCAN single point with band energies, 6 runs (14 atoms, 180 k-points): from 20 s (bands at 225 k-points) to 29 s (bands at 96 k-points) on 16 vCPUs, summing to 2.4 min.", "BoltzTraP2, band interpolation and Boltzmann transport, 4 runs (14 atoms): from 4 s (8 bands, 42 irreducible k-points) to 6 s (9 bands, 567 irreducible k-points) on 4 vCPUs (AMD EPYC), summing to 19 s.", "Together these used 43 vCPU-minutes."]}}